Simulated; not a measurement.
{"formula": "MoSeS", "space_group": "P-3m1", "property": "point defect", "of": {"defect": "Se on Mo's site"}, "method": {"name": "r²SCAN+rVV10 supercell at one k-point, searched from several starting structures in PBEsol, corrected for its size, and set against HSE06's band edges", "program": "VASP 6.6.1, with our DFT code for the band edges and the permittivity, and pydefect 0.10.1 for the correction"}, "notes": ["Charges from +2 to −2 were calculated, in a supercell of 54 atoms whose images lie 9.7 Å apart. There, at one mean-value k-point, away from Γ, VASP relaxed 20 defect structures with PBEsol, and then, with r²SCAN+rVV10, the best at each charge that the defect held. A relaxation stops, often at its first step in the second functional, once it is predicted to gain under 4 meV more in the first or 8 meV in the second, and that gain is counted. One that runs out of steps may have up to 50 meV left. The size correction (after Kumagai and Oba) uses a static permittivity of 6.3 to 15.8 by axis."], "caution": "Some of these results are doubtful; see the notes after them.", "structure": {"cell": {"a": 3.238, "c": 12.775}, "sites": [["Mo", "2d", "1/3", "2/3", 0.2401], ["Se", "2d", "1/3", "2/3", 0.6276], ["S", "2d", "1/3", "2/3", 0.8791]], "relaxed_in": "r²SCAN+rVV10", "starting_structure": "a calculated one from the Open Quantum Materials Database"}, "values": {"host_band_gap_eV": 1.26, "stable_charges": [0, -1, -2], "further_charges_may_be_stable": true, "transition_levels": [{"charges": "0/-1", "above_valence_band_eV": 0.65, "below_conduction_band_eV": 0.62}, {"charges": "-1/-2", "above_valence_band_eV": 1.19, "below_conduction_band_eV": 0.07}], "formation_energy_with_fermi_level_at_valence_band_top_eV": {"+2": 4.08, "+1": 3.78, "0": 3.56, "-1": 4.21, "-2": 5.4}, "formation_energy_with_fermi_level_in_mid_gap_eV": 3.56, "growth_for_these_energies": {"favours_the_defect": "most", "chemical_potentials_from_elements_at_0_K_eV": {"Se": 0.0, "Mo": -2.27}, "in_equilibrium_with": ["the phases into which the crystal would decompose, in its place", "elemental Se", "solid MoS₂ from the Materials Project", "solid Mo₃Se₄S₂ from our own calculations"]}, "opposite_growth": {"chemical_potentials_from_elements_at_0_K_eV": {"Se": -1.13, "Mo": 0.0}, "in_equilibrium_with": ["the phases into which the crystal would decompose, in its place", "elemental Mo", "solid MoS₂ from the Materials Project", "solid Mo₃Se₄S₂ from our own calculations"], "adds_to_formation_energy_eV": 3.4}, "unpaired_electrons": {"0": 0, "-1": 1, "-2": 0}, "capture_of_a_carrier": {"charge_before": -1, "captures": "hole", "zero_phonon_line_eV": 0.65, "relaxation_energy_eV": 0.04, "mean_phonon_energy_meV": null, "huang_rhys_factor": null, "classical_barrier_to_nonradiative_capture_eV": null, "emission_peak_if_radiative_eV": 0.61, "emission_width_at_300_K_eV": 0.11}}, "ground_state": {"method": "r²SCAN+rVV10", "program": "our DFT code", "energy_above_hull_meV_per_atom": 10, "magnetic_order": "none"}, "notes_on_the_results": {"notes": ["Aligned by the mean electrostatic potential, HSE06's valence-band top lies 0.25 eV below r²SCAN+rVV10's, and its conduction-band bottom 0.18 eV above r²SCAN+rVV10's, whose gap is 0.83 eV with the supercell's settings. Unless it is said below, a deep level stays put while those edges move, so its depth changes by that edge's shift.", "No positive state was found to be stable in the gap (though the crossing (+1/0) lies only 0.22 eV inside the valence band).", "At a charge of 0, it has 3 S at 2.37 to 2.86 Å, 2 Se at 2.52 Å and 2 Mo at 2.72 Å, where Mo had 3 S at 2.41 Å and 3 Se at 2.52 Å (of which 1 Se is now 3.34 Å away), and lies 0.7 Å off the site. At a charge of −1, with one unpaired electron and 70% of the atoms' spin on two Mo, it has 2 S at 2.37 Å, 2 Se at 2.55 Å and 2 Mo at 2.73 Å, where Mo had 3 S at 2.41 Å and 3 Se at 2.52 Å (of which 1 Se is now 3.25 Å away and 1 S is now 2.92 Å away), and lies 0.7 Å off the site. At a charge of −2, it has 2 S at 2.34 Å, 2 Se at 2.59 Å and 2 Mo at 2.75 to 2.78 Å, where Mo had 3 S at 2.41 Å and 3 Se at 2.52 Å (of which 1 Se is now 3.24 Å away and 1 S is now 2.88 Å away), and lies 0.6 Å off the site.", "These energies put the crystal 10 meV per atom above its competing phases of other formulas, which is within the functional's error, so it is taken as level with them, which narrows the chemical potentials' range or fixes them.", "At a charge of −1 the defect can capture a hole from the valence-band top, which frees 0.65 eV. The atoms then move, by 1.5 amu^½ Å in mass-weighted distance, and give 0.04 eV to phonons, so the emission peaks at 0.61 eV. They relax too little within the cell for the phonons' energy to be told from noise, but by a classical estimate the band is 0.11 eV wide at half its height at 300 K. As it came, that energy is 30 meV, for a Huang–Rhys factor of 1.3, which is only for information. The two states' parabolas cross 2.3 eV up, which is the classical barrier to capture without light. Any error in HSE06's gap passes into these energies. With so little relaxation the barrier can't be told from noise either. In our tests in GaN, this method's emission peaks were 0.15 to 0.9 eV too low.", "That near the conduction-band bottom, and at so high a charge, (−1/−2) may not lie in the gap at all, given the error of the correction for the cell's size.", "The charge +1 would be stable if its energy weren't taken to move with the valence-band top from r²SCAN to HSE06. In our runs HSE06 gave about two thirds of such defects a positive charge, so any level near that band may be wrong, and +1 may be stable.", "At a charge of +2 and +1, where it isn't stable, the last carriers may be the band's own, which only so small a cell holds near the defect. The level (−1/−2) lies inside r²SCAN's own conduction band, and would leave the gap if it moved with that edge to HSE06's. Only the nearest neighbours are listed, so longer bonds may be left out.", "The remaining notes are on the crystal's structure and ground state.", "At its size, the gap in r²SCAN+rVV10 is typically 20 to 40% too narrow, by our tests, and can be under half the real one."], "on_the_method": {"known_error": "This sort of defect wasn't checked systematically, but donors' levels deeper than 0.1 eV were 0.4 eV from measured ones on average, and anion vacancies' 0.6 eV; formation energies were 0.5 eV off for Schottky and Frenkel pairs, nearly all in halides, and a like calculation of neutral oxygen vacancies was 0.8 eV off."}}, "run_times": {"this_property": ["Our DFT code, r²SCAN single point, 2 runs (6 atoms): 5 s (98 k-points) and 9 s (432 k-points) on 4 vCPUs.", "Our DFT code, r²SCAN single point with band energies, 3 runs (6 atoms, 225 k-points): from 5 s (bands at 21 k-points) to 13 s (bands at 179 k-points) on 4 vCPUs (AMD EPYC), summing to 26 s.", "Our DFT code, HSE06 single point with band energies (6 atoms, 225 k-points, bands at 1 k-point): 59 s on 16 vCPUs (AMD EPYC).", "Our DFT code, HSE06 single point (6 atoms, 225 k-points): 38 s on 16 vCPUs (AMD EPYC).", "Our DFT code, r²SCAN single point with band energies (6 atoms, 225 k-points, bands at 4 k-points): 6 s on 4 vCPUs (AMD EPYC).", "Our DFT code, r²SCAN DFPT Γ-point phonons, permittivity and Born charges with their ground state (6 atoms, 225 k-points, further k-points of its own for the field's response): 25 s on 16 vCPUs (AMD EPYC).", "pydefect, finite-size charge corrections, 21 runs: 2 to 3 s each on 4 vCPUs, summing to 43 s.", "Its runs, timed or not, include those on the perfect crystal, and any on an element, but not those behind its hull of competing phases."]}}